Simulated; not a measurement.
{"formula": "RhPd14Zn", "space_group": "Amm2", "property": "plasma frequency and Fermi velocity", "method": {"name": "r²SCAN", "program": "The DFT code and BoltzTraP2 26.3.1", "known_error": "In our tests on 28 metals, its plasma frequencies missed the measured ones by 13% in the median and were mostly too high, most of all in the magnets Fe and FeSn, at 1.7 and 2.6 times the measured."}, "notes": ["BoltzTraP2 interpolated the bands from 7436 irreducible k-points. The sums over the Fermi surface are at 300 K, without spin–orbit coupling. The plasma frequency is Drude's, unscreened. All electrons are taken to have one mean free path λ, which isn't calculated. Correlations that make electrons heavier are left out.", "These are the figures of the magnetic order that is given, and can change much with that order.", "The remaining notes are on the crystal's structure and ground state.", "r²SCAN can give a metal moments that are too large, or that the real one lacks, and can choose the wrong order."], "caution": "The crystal's structure or ground state is in some doubt; see the notes after the results.", "structure": {"cell": {"a": 9.031, "b": 5.507, "c": 9.537}, "sites": [["Rh", "2a", 0, 0, 0], ["Pd", "2b", 0.5, 0, 0.1664], ["Pd", "2b", 0.5, 0, 0.6667], ["Pd", "4c", 0.2478, 0, 0.3354], ["Pd", "4c", 0.2487, 0, 0.835], ["Pd", "4d", 0, 0.2493, 0.753], ["Pd", "4e", 0.5, 0.2494, 0.4169], ["Pd", "8f", 0.2439, 0.2492, 0.583], ["Zn", "2a", 0, 0, 0.501]], "relaxed_in": "r²SCAN", "starting_structure": "a calculated one from the Alexandria database"}, "values": {"plasma_frequency_eV": 4.46, "rms_fermi_velocity_1e5_m_per_s": 3.23, "resistivity_times_mean_free_path_1e-16_ohm_m2": 10.2, "lowest_plasma_frequency_eV": 3.56, "highest_plasma_frequency_eV": 4.85, "resistivity_times_mean_free_path_along_best_axis_1e-16_ohm_m2": 8.7, "resistivity_times_mean_free_path_along_worst_axis_1e-16_ohm_m2": 14.8, "spin_polarisation_of_current_percent": 21}, "ground_state": {"method": "r²SCAN", "program": "dft", "energy_above_hull_meV_per_atom": 35, "magnetic_order": "ferromagnetic"}, "notes_on_the_results": {"notes": ["The plasma frequency is 4.85 eV along b, 4.83 along c and 3.56 along a, with a root mean square of 4.46.", "The resistivity times λ is 8.70 × 10⁻¹⁶ Ω m² along b, 8.96 along c and 14.8 along a, with a harmonic mean of 10.2.", "The mean plasma frequency is 3.47 eV for the majority spin and 2.79 eV for the minority spin, which add in squares. In these sums the two spins have 0.21 and 0.87 states per eV and atom, with root-mean-square velocities of 5.74 and 2.26 × 10⁵ m/s. With one relaxation time, the current's spin polarisation is 21%, in favour of the majority spin.", "The remaining notes are on the crystal's structure and ground state.", "The ground state leaves out spin–orbit coupling, which is strong on Rh, and can change or remove the moments, and with them the order and any gap."]}, "run_times": {"this_property": ["r²SCAN single point with band energies, 57 runs (16 atoms, 1,008 k-points, spin-polarised): from 1.9 min (bands at 247 k-points) to 7.3 min (bands at 266 k-points) on 16 vCPUs, summing to 4.3 h.", "BoltzTraP2, band interpolation and Boltzmann transport, 5 runs (16 atoms, 46 bands): from 20 s (72 irreducible k-points) to 77 s (2,712 irreducible k-points) on 4 vCPUs, summing to 3.0 min.", "BoltzTraP2, band interpolation and Boltzmann transport (16 atoms, 46 bands, 7,436 irreducible k-points): 3.8 min on 32 vCPUs (AMD EPYC).", "Together these used 70 vCPU-hours."]}}